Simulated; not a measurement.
{"formula": "ZnGeP2", "space_group": "I-42d", "property": "point defect", "of": {"defect": "Ge on Zn's site"}, "method": {"name": "DD-RSH-CAM supercell at one k-point, with the atoms held where r²SCAN left them after a search in PBEsol, and corrected for its size", "program": "VASP 6.6.1, with our DFT code for the band gap and the permittivities, and pydefect 0.10.1 for the correction", "known_error": "This sort of defect wasn't checked systematically, but donors' levels deeper than 0.1 eV were 0.4 eV from measured ones on average, and anion vacancies' 0.2 eV."}, "notes": ["Charges from +2 to −4 were calculated, in a supercell of 48 atoms whose images lie 10.1 Å apart. There, at one mean-value k-point, away from Γ, VASP relaxed 23 defect structures with PBEsol, and then, with r²SCAN, the best at each charge that the defect held. A relaxation stops, often at its first step in the second functional, once it is predicted to gain under 4 meV more in the first or 8 meV in the second, and that gain is counted. One that runs out of steps may have up to 50 meV left. The size correction (after Kumagai and Oba) uses a static permittivity of 12.1 to 12.4 by axis.", "Only the nearest neighbours are listed, so longer bonds may be left out.", "The remaining notes are on the crystal's structure and ground state.", "The gap in r²SCAN is typically 20 to 30% too narrow, by our tests."], "caution": "The crystal's structure or ground state is in some doubt; see the notes after the results.", "values": {"host_band_gap_eV": 1.91, "stable_charges": [2, 1, 0], "transition_levels": [{"charges": "+2/+1", "above_valence_band_eV": 1.2, "below_conduction_band_eV": 0.7}, {"charges": "+1/0", "above_valence_band_eV": 1.45, "below_conduction_band_eV": 0.45}]}, "structure": {"cell": {"a": 5.447, "c": 10.73}, "sites": [["Zn", "4a", 0, 0, 0], ["Ge", "4b", 0, 0, 0.5], ["P", "8d", 0.2542, 0.25, 0.125]], "relaxed_in": "r²SCAN", "starting_structure": "a measured one from the Crystallography Open Database"}, "ground_state": {"method": "r²SCAN", "program": "our DFT code", "energy_above_hull_meV_per_atom": 0, "magnetic_order": "none"}, "notes_on_the_results": {"notes": ["VASP then ran DD-RSH-CAM on five of the defect's structures and on the perfect cell, with the atoms held. Those are the states that were stable in r²SCAN or might become so, and the hybrid hasn't tested any other charge. The valence-band top is the perfect cell's highest level, moved by r²SCAN's step from its k-point to the true top, and the gap of 1.9 eV is DD-RSH-CAM's by our DFT code. DD-RSH-CAM's share of exact exchange falls from 100% at short range to 10% at long range, which is the inverse of the crystal's electronic permittivity, and is half way between at 0.4 Å.", "As the Fermi level rises through the gap, the defect's charge goes from +2 to +1, then 0. (+2/+1) lies 1.20 eV above the valence-band top and 0.70 eV below the conduction-band bottom. (+1/0) lies 1.45 eV above the valence-band top and 0.45 eV below the conduction-band bottom. No negative state was found to be stable in the gap (though the crossing (0/−1) lies only 0.13 eV inside the conduction band).", "Counting from the valence-band top, the study from r²SCAN's energies, in HSE06's gap of 1.9 eV, has (+2/+1) at 1.09 eV; (+1/0) at 1.38 eV. That puts (+2/+1) 0.80 eV and (+1/0) 0.51 eV below HSE06's conduction-band bottom.", "At a charge of +2, it has 4 P at 2.36 Å, where Zn had 4 P at 2.36 Å. At a charge of +1, with one unpaired electron and 60% of the atoms' spin on one Ge and two P, it has 4 P at 2.42 Å, where Zn had 4 P at 2.36 Å. At a charge of 0, it has 4 P at 2.45 to 2.50 Å, where Zn had 4 P at 2.36 Å, and lies 0.3 Å off the site.", "The remaining notes are on the crystal's structure and ground state.", "Learned potentials relaxed some other structures of this formula and put them higher, and DFT didn't calculate them, so one may still be lower."]}, "run_times": {"this_property": ["Our DFT code, r²SCAN DFPT permittivity and Born charges with their ground state (8 atoms, 5×5×5 k-mesh, 6×6×6 k-mesh for the field's response in a reduced basis): 2.5 min on 16 vCPUs (Intel Xeon).", "Our DFT code, RPA@r²SCAN dielectric matrix at one q-point with its ground state (8 atoms, 4 k-points, 664 empty bands, 150 eV screening cutoff): 39 s on 16 vCPUs (Intel Xeon).", "Our DFT code, DD-RSH-CAM single point (8 atoms, 5×5×5 k-mesh): 64 s on 16 vCPUs (Intel Xeon).", "Our DFT code, DD-RSH-CAM's screened stand-in single point with band energies (8 atoms, 5×5×5 k-mesh, bands at 3 k-points): 45 s on 16 vCPUs (Intel Xeon).", "Our DFT code, r²SCAN single point (8 atoms, 75 k-points): 3 s on 4 vCPUs (AMD EPYC).", "Our DFT code, HSE06 single point with band energies (8 atoms, 5×5×5 k-mesh, bands at 3 k-points): 34 s on 16 vCPUs (AMD EPYC).", "Our DFT code, r²SCAN single point with band energies (8 atoms, 147 k-points, bands at 4 k-points): 4 s on 4 vCPUs (AMD EPYC).", "Our DFT code, r²SCAN DFPT Γ-point phonons, permittivity and Born charges with their ground state (8 atoms, 5×5×5 k-mesh, 6×6×6 k-mesh for the field's response in a reduced basis): 2.2 min on 16 vCPUs (Intel Xeon).", "pydefect, finite-size charge corrections, 29 runs: 2 to 3 s each on 4 vCPUs, summing to 59 s.", "Its runs, timed or not, include those on the perfect crystal, and the semilocal search for the defect's structures."]}}